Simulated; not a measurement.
{"formula": "CaLa2P", "space_group": "R-3m", "property": "electric field gradients and quadrupole couplings", "method": {"name": "r²SCAN+rVV10", "program": "dft", "known_error": "In our tests on 74 crystals, none a known magnet or with a U, 83 quadrupole couplings lay typically 10% from the measured ones, but small ones can be far off, and in four salts with nearly degenerate d orbitals Fe's Mössbauer splittings were mostly 1.6 to 3 times too large."}, "notes": ["The gradients are for atoms at rest. Vzz is the tensor's principal value of largest size. A coupling is the size of eQVzz/h, for the isotope's tabulated quadrupole moment Q (Stone, IAEA, INDC(NDS)-0833, 2021).", "The gradients are those of the magnetic state, whose order, uneven filling of the orbitals or slight distortion can give a site a gradient or an asymmetry that the structure's symmetry forbids. Where it makes a site's atoms differ, the largest is given. An NQR line leaves out the hyperfine field of that order, which would split it."], "caution": "Some of these results are doubtful; see the notes after them.", "values": {"sites": {"Ca": {"Vzz_1e21_V_per_m2": 0.67, "asymmetry": 0.0, "isotope": "43Ca", "quadrupole_coupling_size_MHz": 0.657, "highest_NQR_line_MHz": 0.141}, "La": {"Vzz_1e21_V_per_m2": 4.25, "asymmetry": 0.0, "Vzz_axis": "along c", "isotope": "139La", "quadrupole_coupling_size_MHz": 21.2, "highest_NQR_line_MHz": 4.54}, "P": {"Vzz_1e21_V_per_m2": 0.4, "asymmetry": 0.0}}}, "structure": {"cell": {"a": 4.126, "c": 29.518}, "sites": [["Ca", "3a", 0, 0, 0], ["La", "6c", 0, 0, 0.2236], ["P", "3b", 0, 0, 0.5]], "relaxed_in": "r²SCAN+rVV10", "starting_structure": "a calculated one from the Alexandria database"}, "ground_state": {"method": "r²SCAN+rVV10", "program": "dft", "energy_above_hull_meV_per_atom": 61, "magnetic_order": "antiferromagnetic"}, "notes_on_the_results": {"notes": ["At Ca and P, a coarser mesh of k-points may change the gradient by up to a quarter, or by 0.04 × 10²¹ V/m² where it is small.", "The remaining notes are on the crystal's structure and ground state.", "Only some starts reach its moments, and DFT often gives such a metal moments that the real one lacks, so this one's may not be real."]}, "run_times": {"this_property": ["r²SCAN+rVV10 single point with electric field gradients, 2 runs (8 atoms, spin-polarised): 68 s (1,024 k-points) and 74 s (1,600 k-points) on 16 vCPUs (Intel Xeon)."]}}